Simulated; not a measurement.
{"formula": "C6H6Cl2CuN4", "space_group": "P2_1", "property": "electric field gradients and quadrupole couplings", "method": {"name": "r²SCAN+rVV10", "program": "dft", "known_error": "In our tests on 74 crystals, none a known magnet or with a U, 83 quadrupole couplings lay typically 10% from the measured ones, but small ones can be far off, and in four salts with nearly degenerate d orbitals Fe's Mössbauer splittings were mostly 1.6 to 3 times too large."}, "notes": ["The gradients are for atoms at rest. Vzz is the tensor's principal value of largest size. A coupling is the size of eQVzz/h, for the isotope's tabulated quadrupole moment Q (Stone, IAEA, INDC(NDS)-0833, 2021). A site's number counts its element's sites in the structure's order.", "The gradients are those of the magnetic state, whose order, uneven filling of the orbitals or slight distortion can give a site a gradient or an asymmetry that the structure's symmetry forbids. Where it makes a site's atoms differ, the largest is given. An NQR line leaves out the hyperfine field of that order, which would split it.", "Our tests had no ²H, and no ¹⁴N in a molecule. Where water or a CH₃, NH₃ or NH₄ group turns, a measured coupling is an average, and can be far smaller.", "The remaining notes are on the crystal's structure and ground state.", "r²SCAN binds monovalent Cu in halides too weakly against divalent Cu and the metal, by 0.3 to 0.5 eV for each Cu atom in our tests against measurement. So it makes the real CuCl, CuBr and CuI unstable, and halides with less Cu too stable.", "Without a U, the gap in r²SCAN+rVV10 of a compound with moments on an open d shell can be several times too narrow.", "r²SCAN+rVV10 can choose the wrong magnetic order, or give one to a crystal that really has none."], "values": {"sites": {"Cu": {"Vzz_1e21_V_per_m2": -9.89, "asymmetry": 0.08, "Vzz_axis": "at 85° to its shortest bond (to N)", "isotope": "63Cu", "quadrupole_coupling_size_MHz": 52.6, "highest_NQR_line_MHz": 26.3}, "C1": {"Vzz_1e21_V_per_m2": -2.23, "asymmetry": 0.1}, "C2": {"Vzz_1e21_V_per_m2": -2.53, "asymmetry": 0.4}, "C3": {"Vzz_1e21_V_per_m2": -2.56, "asymmetry": 0.45}, "C4": {"Vzz_1e21_V_per_m2": -0.9, "asymmetry": 0.78}, "C5": {"Vzz_1e21_V_per_m2": -2.33, "asymmetry": 0.17}, "C6": {"Vzz_1e21_V_per_m2": -0.93, "asymmetry": 0.79}, "N1": {"Vzz_1e21_V_per_m2": -3.99, "asymmetry": 0.79, "isotope": "14N", "quadrupole_coupling_size_MHz": 1.97, "highest_NQR_line_MHz": 1.87}, "N2": {"Vzz_1e21_V_per_m2": -4.28, "asymmetry": 0.55, "isotope": "14N", "quadrupole_coupling_size_MHz": 2.12, "highest_NQR_line_MHz": 1.88}, "N3": {"Vzz_1e21_V_per_m2": -4.27, "asymmetry": 0.56, "isotope": "14N", "quadrupole_coupling_size_MHz": 2.11, "highest_NQR_line_MHz": 1.88}, "N4": {"Vzz_1e21_V_per_m2": -3.99, "asymmetry": 0.76, "isotope": "14N", "quadrupole_coupling_size_MHz": 1.97, "highest_NQR_line_MHz": 1.85}, "H1": {"Vzz_1e21_V_per_m2": 2.97, "asymmetry": 0.09, "isotope": "2H", "quadrupole_coupling_size_MHz": 0.205, "highest_NQR_line_MHz": 0.158}, "H2": {"Vzz_1e21_V_per_m2": 2.93, "asymmetry": 0.07, "isotope": "2H", "quadrupole_coupling_size_MHz": 0.203, "highest_NQR_line_MHz": 0.155}, "H3": {"Vzz_1e21_V_per_m2": 2.86, "asymmetry": 0.11, "isotope": "2H", "quadrupole_coupling_size_MHz": 0.197, "highest_NQR_line_MHz": 0.153}, "H4": {"Vzz_1e21_V_per_m2": 3.04, "asymmetry": 0.17, "isotope": "2H", "quadrupole_coupling_size_MHz": 0.21, "highest_NQR_line_MHz": 0.166}, "H5": {"Vzz_1e21_V_per_m2": 3.11, "asymmetry": 0.16, "isotope": "2H", "quadrupole_coupling_size_MHz": 0.215, "highest_NQR_line_MHz": 0.169}, "H6": {"Vzz_1e21_V_per_m2": 2.92, "asymmetry": 0.07, "isotope": "2H", "quadrupole_coupling_size_MHz": 0.202, "highest_NQR_line_MHz": 0.155}, "Cl1": {"Vzz_1e21_V_per_m2": 13.4, "asymmetry": 0.11, "isotope": "35Cl", "quadrupole_coupling_size_MHz": 26.4, "highest_NQR_line_MHz": 13.2}, "Cl2": {"Vzz_1e21_V_per_m2": 11.0, "asymmetry": 0.55, "isotope": "35Cl", "quadrupole_coupling_size_MHz": 21.7, "highest_NQR_line_MHz": 11.4}}}, "structure": {"cell": {"a": 3.744, "b": 14.715, "c": 7.607, "beta": 93.14}, "sites": [["Cu", "2a", 0.1393, 0.0017, 0.3571], ["C", "2a", -0.0119, 0.1515, 0.6415], ["C", "2a", 0.0667, 0.157, 0.8194], ["C", "2a", 0.2817, 0.3129, 0.3225], ["C", "2a", 0.2809, 0.0297, 0.7197], ["C", "2a", 0.3993, 0.3369, 0.4903], ["C", "2a", 0.4469, 0.9448, 0.6842], ["N", "2a", 0.1236, 0.0721, 0.5809], ["N", "2a", 0.2478, 0.079, 0.8662], ["N", "2a", 0.3824, 0.382, 0.2144], ["N", "2a", 0.4337, 0.9191, 0.5157], ["H", "2a", 0.0048, 0.2082, 0.914], ["H", "2a", 0.1593, 0.6978, 0.4448], ["H", "2a", 0.1368, 0.2541, 0.2726], ["H", "2a", 0.323, 0.3869, 0.0817], ["H", "2a", 0.3524, 0.0638, 0.9896], ["H", "2a", 0.3697, 0.3025, 0.6134], ["Cl", "2a", 0.1283, 0.8992, 0.1354], ["Cl", "2a", 0.2829, 0.5964, 0.7706]], "relaxed_in": "r²SCAN+rVV10", "starting_structure": "a measured one from the Crystallography Open Database"}, "ground_state": {"method": "r²SCAN+rVV10", "program": "dft", "energy_above_hull_meV_per_atom": 180, "magnetic_order": "antiferromagnetic"}, "notes_on_the_results": {"notes": ["Among the atoms of Cu, Vzz lies along 2 different directions.", "By Löwdin's projections, Cu's d orbitals hold 9.36 electrons, and dxy + dx²−y² − (dxz + dyz)/2 − dz² is −0.54, with z along the axis of Vzz. These counts move charge from anions to cations, so they compare only between sites with like neighbours, and to about 0.03 electron. A positive imbalance makes Vzz more positive, but uneven p orbitals, which aren't counted, often outweigh it."]}, "run_times": {"this_property": ["r²SCAN+rVV10 single point with electric field gradients (76 atoms, 48 k-points, spin-polarised): 3.9 min on 16 vCPUs (Intel Xeon).", "r²SCAN+rVV10 single point (76 atoms, 48 k-points, spin-polarised): 2.0 min on 16 vCPUs (AMD EPYC).", "Together these used 94 vCPU-minutes."]}}